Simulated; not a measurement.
{"formula": "Li2LaNpO2Se2", "space_group": "P4mm", "property": "relaxed structure and formation energy", "method": {"name": "r²SCAN", "program": "dft", "known_error": "On compounds of Pa to Cm in our tests, with or without rVV10, it missed over 50 measured formation enthalpies by 0.07 to 0.08 eV per atom and 147 volumes by 2.2% on average."}, "notes": ["A learned potential took the relaxation's first steps, and DFT finished it. No distortion of lower symmetry was looked for, except any that an order of spins or orbitals brings, so the crystal may be unstable against one.", "In our tests the cohesive energies of Th to Cm missed by up to 1 eV per atom.", "A label such as Se1 counts that element's sites, in the structure's order.", "A partly filled 5f shell has several states in r²SCAN, and a calculation can end in one that is up to 0.1 eV per atom above the lowest, with another gap and another ranking of the magnetic orders.", "The moments on neptunium are the spins alone, without the orbital moment, which opposes the spin and is usually as large or larger. The real moments on neptunium, and their order, may be quite different, or they may vanish.", "Neptunium has no stable isotope, so this crystal is radioactive.", "r²SCAN can choose the wrong magnetic order, or give one to a crystal that really has none."], "caution": "Some of these results are doubtful; see the notes after them.", "structure": {"cell": {"a": 4.042, "c": 9.056}, "sites": [["Li", "2c", 0.5, 0, 0], ["La", "1a", 0, 0, 0.3691], ["Np", "1b", 0.5, 0.5, 0.6399], ["O", "2c", 0.5, 0, 0.5078], ["Se", "1a", 0, 0, 0.8309], ["Se", "1b", 0.5, 0.5, 0.1743]], "relaxed_in": "r²SCAN", "before_relaxation": {"source": "a calculated one from the Open Quantum Materials Database", "space_group": "P4mm", "cell": {"a": 4.058, "c": 9.047}, "sites": [["Li", "2c", 0.5, 0, 0], ["La", "1a", 0, 0, 0.3653], ["Np", "1b", 0.5, 0.5, 0.6387], ["O", "2c", 0.5, 0, 0.4993], ["Se", "1a", 0, 0, 0.8265], ["Se", "1b", 0.5, 0.5, 0.1677]]}}, "values": {"formation_energy_eV_per_atom": -2.571, "cohesive_energy_eV_per_atom": 5.34, "band_gap_eV": 1.4, "gap_is_direct": false, "least_direct_gap_eV": 1.45, "density_g_per_cm3": 6.51, "volume_Å3_per_atom": 18.49, "magnetic_order": "antiferromagnetic", "kind_of_order_is_decided_in_this_method": true, "net_moment_μB_per_formula_unit": 0.0, "dimensions_of_bonding": 3, "is_polar": true, "nearest_neighbours_Å": {"Np–O": 2.35, "La–O": 2.38, "Li–Se": 2.54}, "neighbours": {"Li": "4 Se (2 at 2.54 and 2 at 2.56 Å) [LiSe₄ tetrahedron, angles 104 to 112°]", "La": "4 O at 2.38 Å and 4 Se at 3.36 Å [LaO₄Se₄ square antiprism]", "Np": "4 O at 2.35 Å and 4 Se at 3.34 Å [NpO₄Se₄ square antiprism]", "O": "2 Np at 2.35 Å and 2 La at 2.38 Å", "Se1": "4 Li at 2.54 Å and 4 Np at 3.34 Å", "Se2": "4 Li at 2.56 Å and 4 La at 3.36 Å"}, "shortest_distances_of_other_pairs_Å": {"Li–Li": 2.86, "La–Np": 3.77, "Li–Np": 3.84, "Li–La": 3.91}}, "notes_on_the_results": {"notes": ["Through its 4 Se, Li shares edges with 4 Li, 2 La and 2 Np, and corners with 4 Li (Li–Se–Li 104 to 106°), 4 La and 4 Np. Through its 4 O and 4 Se, La shares faces with 4 La, edges with 4 Li and 4 Np, and corners with 8 Li and 4 La. Through its 4 O and 4 Se, Np shares faces with 4 Np, edges with 4 Li and 4 La, and corners with 8 Li and 4 Np.", "The formation energy is relative to bcc Li, double hcp La, α-Np, O₂ molecules and trigonal Se.", "No energy above the hull was calculated in this method.", "An order of the f orbitals shifts atoms by up to 0.02 Å, which is averaged out in the structure that is given.", "Its gap is called direct or indirect in the zone of the magnetic cell, which is twice as large as the crystal's primitive cell and folds its bands. r²SCAN puts the filled 5f levels of neptunium too high and the empty ones too low, so the real gap may be much wider than r²SCAN's.", "The gap can differ in other magnetic orders that lie close in energy.", "The f electrons can settle in several states here, and a plain start needn't reach the lowest. So after a first relaxation and search of the magnetic orders, the DFT code searched for it, on coarse settings and with no symmetry imposed. The r²SCAN structure and order were then found again, starting from that search's orbitals, which have less symmetry than the structure that is given, as the final ones may. A lower state may still exist, as in a larger cell. Each search of the orbitals was also tried with a negligible U, of 10⁻⁶ eV, which can change where it ends. The crystal isn't compared with competing phases, since their orbitals weren't searched in that way. The ground state wasn't run with spin–orbit coupling."]}, "run_times": {"relaxation_and_ground_state": ["The learned potential PET-OMat, first guess at the structure, which DFT may not use (8 atoms): 9 s on 4 vCPUs (Intel Xeon).", "r²SCAN single point, 21 runs (spin-polarised): from 20 s (16 atoms, 32 k-points, light settings) to 21 min (64 atoms, 16 k-points, light settings) on 4 vCPUs (Intel Xeon), summing to 50 min.", "r²SCAN relaxation, 4 runs (spin-polarised): from 2.7 min (8 atoms, 128 k-points, 7 steps) to 14 min (16 atoms, 64 k-points, 16 steps) on 4 vCPUs (Intel Xeon), summing to 28 min.", "r²SCAN search for the lowest filling of the orbitals, 6 runs (16 atoms, 8 k-points, spin-polarised, light settings): 25 to 84 s each on 4 vCPUs (Intel Xeon), summing to 5.2 min.", "r²SCAN single point with band energies, 2 runs (16 atoms, 128 k-points, spin-polarised): 4.0 min (bands at 47 k-points) and 6.8 min (bands at 104 k-points) on 4 vCPUs (Intel Xeon).", "Together these used 6.3 vCPU-hours."]}}